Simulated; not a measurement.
{"formula": "C8H14O5", "space_group": "P2_1", "property": "band gap", "method": {"name": "HSE06, without phonons or spin–orbit coupling, but for the values that name the coupling", "program": "dft", "known_error": "In our tests on crystals of molecules or rare-gas atoms, HSE06's gap was 2 to 4.6 eV narrower than our G₀W₀'s and 3.8 narrower than one measured band gap, though 0.3 above one edge of absorption."}, "notes": ["Coordinates of k are in the reciprocal axes of the conventional cell."], "values": {"band_gap_eV": 6.95, "gap_type": "indirect", "valence_top_at": "Γ", "conduction_bottom_at": "zone-boundary point k = (0.5, 0, −0.5)", "least_direct_gap_eV": 7.01, "least_direct_gap_at": "Γ", "band_gap_with_spin_orbit_eV": 6.95}, "structure": {"cell": {"a": 6.166, "b": 6.216, "c": 10.764, "beta": 93.57}, "sites": [["C", "2a", 0.0086, 0, 0.0693], ["C", "2a", 0.0023, 0.5745, 0.6224], ["C", "2a", 0.2204, 0.3781, 0.7723], ["C", "2a", 0.2482, 0.1669, 0.6982], ["C", "2a", 0.4063, 0.0371, 0.7837], ["C", "2a", 0.4364, 0.3953, 0.8485], ["C", "2a", 0.4154, 0.4678, 0.3018], ["C", "2a", 0.4282, 0.6412, 0.4025], ["H", "2a", 0.0014, 0.7308, 0.5776], ["H", "2a", 0.0035, 0.4477, 0.5523], ["H", "2a", 0.0537, 0.1489, 0.1181], ["H", "2a", 0.1436, 0.062, 0.3258], ["H", "2a", 0.1279, 0.5287, 0.9982], ["H", "2a", 0.146, 0.9416, 0.0202], ["H", "2a", 0.0922, 0.0879, 0.6779], ["H", "2a", 0.1746, 0.5817, 0.1973], ["H", "2a", 0.3329, 0.9007, 0.829], ["H", "2a", 0.3265, 0.7791, 0.3725], ["H", "2a", 0.4305, 0.4874, 0.9343], ["H", "2a", 0.3795, 0.5839, 0.4924], ["H", "2a", 0.4583, 0.3112, 0.3424], ["H", "2a", 0.4449, 0.9709, 0.2098], ["O", "2a", 0.0416, 0.3337, 0.8448], ["O", "2a", 0.1937, 0.5666, 0.7032], ["O", "2a", 0.2094, 0.4465, 0.2394], ["O", "2a", 0.3479, 0.2006, 0.5834], ["O", "2a", 0.495, 0.1796, 0.8795]], "relaxed_in": "r²SCAN+rVV10", "starting_structure": "a measured one from the Crystallography Open Database"}, "ground_state": {"method": "r²SCAN+rVV10", "program": "dft", "energy_above_hull_meV_per_atom": 249, "band_gap_eV": 5.68, "magnetic_order": "none"}, "notes_on_the_results": {"notes": ["Spin–orbit coupling doesn't change the gap in r²SCAN on this structure, and so is taken not to change HSE06's.", "The remaining notes are on the crystal's structure and ground state.", "Its volume ends 9% smaller than in the measured structure from which it began. The calculation leaves out thermal and zero-point expansion."]}, "run_times": {"this_property": ["HSE06 single point with band energies (54 atoms, 18 k-points, bands at 7 k-points): 31 s on 16 vCPUs (AMD EPYC).", "r²SCAN single point, 2 runs (54 atoms): 9 s (24 k-points) and 10 s (90 k-points) on 16 vCPUs.", "r²SCAN single point with band energies, 2 runs (54 atoms, 24 k-points): 10 s (bands at 20 k-points) and 24 s (bands at 73 k-points) on 16 vCPUs (AMD EPYC).", "r²SCAN+SOC single point with band energies (54 atoms, 24 k-points, with a search for the band edges over many further k-points): 91 s on 16 vCPUs (AMD EPYC).", "Together these used 47 vCPU-minutes.", "Of these, the runs added for a study of the band edges with spin–orbit coupling (methods run: r²SCAN, r²SCAN+SOC) used 38 vCPU-minutes.", "A calculation may also rest on runs that weren't added for it."]}}